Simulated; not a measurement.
{"fragment": "CH3O", "formula": "CH3O", "face": "C49-TiSi₂(021)", "about": "Part of a network of reactions for the thermal atomic layer deposition of TiSi2 on itself. The slab was cut from the crystal at rev-vdW-DF2's lattice (a = 3.537, b = 13.585, c = 3.572 Å), and is 8.6 Å thick, with its lowest 56% of atoms held and Si outermost. In rev-vdW-DF2 it had the lowest surface energy, by only 0.1%, of 34 endings of 9 low-index faces that aren't polar, each in its smallest cell, at chemical potentials midway between those of the film's equilibria with its two neighbouring solids. In rev-vdW-DF2's tests of this slab with Cl, CO and an adatom, a finer k-mesh than the energies' moved an energy of adsorption by up to 0.010 eV (0.7%), a wider cell (where the site was the same) by 0.01 eV (0.8%), and more held layers by 0.04 eV (3.3%), where the percentages are of those energies' mean size. By rev-vdW-DF2's static energies this ending would take up more Si even at the film's Si-poor limit, so a lone fragment here binds to a face that would probably be partly covered. The solid TiSi2 of a cycle's reactions is the usual form, against which this one's static energy is -0.015 eV an atom in rev-vdW-DF2. The film is taken to be this form of the crystal, though it may grow in another, or be amorphous.", "method": "Plane-wave PAW DFT. rev-vdW-DF2 made the structures and vibrations, from starts that learned potentials proposed, and r²SCAN+rVV10, optB88-vdW and RPBE are single points on those structures. optB88-vdW is close kin to rev-vdW-DF2, so their agreement shows little, and RPBE has no dispersion, so it binds large fragments too weakly. A star marks what is adsorbed. Each fragment is alone in its cell on a clean face, where a film that grows is crowded and rough. Energies are electronic, with no zero-point energy unless they say so. The slab is Ti30Si60, with its lowest 50 atoms held, in a cell of 1.36 nm² by 25 Å, with a dipole correction. Its k-mesh is 2×2 shifted for structures and 3×3 for energies, which are extrapolated from a Gaussian smearing of 0.2 eV. Each energy had a search for lower electronic states. rev-vdW-DF2's also tested for a magnet, and the other methods have spin only where it found one. Free molecules and solids were relaxed in rev-vdW-DF2 too, in cells and meshes of their own, and each method has one cutoff for them and the slab. Atoms count as bonded within 1.22 times the sum of their covalent radii plus 0.1 Å, and hollows of different stacking aren't told apart. Wavenumbers are with the slab held still, so by the reduced mass the stretch of a bond to one of its atoms is too low, by up to about half where that atom is much the lighter.", "search": "The learned potential PET-MAD relaxed 40 starts, which were made by docking it at random sites. It then tried 16 changes to the lowest. Another learned potential relaxed 96 more starts. DFT relaxed 4 of the proposed structures.", "known_errors": ["Against 9 binding energies of H, O and small molecules on Ru, Rh and Ir, derived from measurements, the mean absolute error was 0.33 eV (29% of the mean size) in rev-vdW-DF2, 0.49 (43%) in r²SCAN+rVV10, 0.33 (29%) in optB88-vdW and 0.29 (25%) in RPBE. In rev-vdW-DF2, all of them were too strong. RPBE's error is mostly that of NH₃ and two alkanes, which it binds too weakly or not at all. In rev-vdW-DF2, 7 differences between them of over 0.2 eV (0.61 on average) were 25% off, and 100% had the right sign. So rev-vdW-DF2 missed our pass mark (0.2 eV and 25%, with differences under 50% off and 85% right in sign). Trends between faces are barely tested. No measured case had a halogen, a precursor or a large ligand, or was on Mo or a compound.", "A random 75 early fragments were searched again, about three times as hard and from another seed. In rev-vdW-DF2 that found a state over 0.1 eV lower (3% of a mean formation energy) in 6 of them, by at most 0.8 eV. The larger ones among them had had about 50 to 65 starts on PET-MAD, where later ones have 112."], "first_starts_that_became_something_else_on_PET-MAD": {"HCHO* + H*": 1}, "formation_energy_eV": {"reaction": "CH4(g) + H2O(g) → CH3O* + 1.5 H2(g)", "rev-vdW-DF2": -0.38, "r²SCAN+rVV10": -0.39, "optB88-vdW": -0.47, "RPBE": 0.39, "range": "0.86 eV, 211% of their mean size (0.09 eV without RPBE)", "signs": "differ, but only by RPBE's"}, "in_rev-vdW-DF2": {"bonded": "O to 1 Si and 1 Ti", "bonds_to_the_slab_Å": {"O5–Si(s)": [1.74], "O5–Ti(s)": [2.12]}, "own_bonds_Å": {"C1–H2": 1.1, "C1–H3": 1.1, "C1–H4": 1.1, "C1–O5": 1.44}, "bader_charge_e": -0.8, "bader_charges_e": {"C1": 0.46, "H2": 0.03, "H3": 0.04, "H4": 0.04, "O5": -1.36}, "work_function_eV": {"clean": 4.95, "with_it": 4.52}, "d_band_centre_of_the_bonded_atoms_when_clean_eV": 1.01, "largest_move_of_a_slab_atom_Å": 0.27, "wavenumbers_cm-1": "53 95 134 194 310 460 1006 1126 1153 1416 1429 1437 2932 3014 3032", "poses_and_their_eV_above_it_on_the_structures_mesh": [["O to 1 Si and 1 Ti", 0.0], ["O to 1 Si and 2 Ti", 0.25]], "structure_Å": "C1 0.00 0.00 2.03; H2 -0.87 -0.44 2.54; H3 0.24 0.97 2.48; H4 0.86 -0.68 2.10; O5 -0.33 0.23 0.65; Ti(s) 0.60 1.24 -0.97; Si(s) -1.17 -0.80 -0.47"}, "run_times": ["a search for a fragment's poses with the learned potential PET-MAD (95 atoms): 226 s on 16 vCPUs (AMD EPYC).", "relaxations with a learned potential, and not DFT (95 atoms): 19 s on one shared H100.", "rev-vdW-DF2 relaxation of a slab, 5 runs (90 to 95 atoms): 52 to 359 s each on 16 vCPUs (AMD EPYC, Intel Xeon).", "rev-vdW-DF2 single point on a slab, with a search for lower electronic states, 3 runs (90 to 95 atoms): 31 to 582 s each on 16 vCPUs (AMD EPYC, Intel Xeon).", "r²SCAN+rVV10 single point on a slab, with a search for lower electronic states, 2 runs (90 to 95 atoms): 119 to 259 s each on 16 vCPUs (AMD EPYC, Intel Xeon).", "optB88-vdW single point on a slab, with a search for lower electronic states, 2 runs (90 to 95 atoms): 33 to 45 s each on 16 vCPUs (AMD EPYC).", "RPBE single point on a slab, with a search for lower electronic states, 2 runs (90 to 95 atoms): 44 to 57 s each on 16 vCPUs (AMD EPYC, Intel Xeon).", "rev-vdW-DF2 force constants of an adsorbate by finite differences in the DFT code (95 atoms): 1,033 s on 16 vCPUs (Intel Xeon)."]}